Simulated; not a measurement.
{"formula": "Rb2CaPbCl6", "space_group": "P2_1/c", "property": "refractive index and optical absorption", "method": {"name": "r²SCAN+rVV10 by independent particles, moved to HSE06's gap, without excitons, local fields, phonons or spin–orbit coupling", "program": "dft", "known_error": "In our tests on 54 crystals with direct gaps over 1.2 eV, it missed the refractive index measured below the gap by 3% on average, while Abbe numbers were about a quarter too high, and absorption near the edge was often only half the measured."}, "notes": ["The onsets share the error of HSE06's gap. In our tests on ten halides of Tl or Pb, HSE06 without spin–orbit coupling missed the measured gap by 0.3 eV on average, either way.", "In our tests on five halides of Tl or Pb, HSE06's gap with the coupling was 0.4 to 1.0 eV narrower than the measured one.", "Coordinates of k are in the reciprocal axes of the conventional cell.", "The remaining notes are on the crystal's structure and ground state.", "Without spin–orbit coupling, the gap in r²SCAN+rVV10 of a halide of Tl or Pb is typically about 10% too narrow.", "With spin–orbit coupling a gap in r²SCAN+rVV10 is usually too narrow, so it needn't be nearer the real one than the gap without."], "caution": "Some of these results are doubtful; see the notes after them.", "values": {"refractive_index_at_long_wavelengths": 1.74, "electronic_permittivity": 3.04, "refractive_index_at_589_nm": 1.78, "birefringence_at_long_wavelengths": 0.007, "birefringence_at_589_nm": 0.008, "abbe_number": 30, "onset_of_direct_absorption_at_1_per_μm_eV": 5.49, "onset_above_band_gap_eV": 0.08, "onset_of_direct_absorption_at_10_per_μm_eV": 5.59, "direct_absorption_at_589_nm_per_μm": 0, "efficiency_of_an_ideal_solar_cell_0.5_μm_thick_by_direct_absorption_percent": 0.0}, "structure": {"cell": {"a": 7.372, "b": 7.817, "c": 13.03, "beta": 124.51}, "sites": [["Rb", "4e", 0.2252, 0.0732, 0.7495], ["Ca", "2a", 0, 0, 0], ["Pb", "2d", 0.5, 0, 0.5], ["Cl", "4e", 0.1352, 0.2046, 0.4513], ["Cl", "4e", 0.2542, 0.6901, 0.4526], ["Cl", "4e", 0.3377, 0.0227, 0.2428]], "relaxed_in": "r²SCAN+rVV10", "starting_structure": "a calculated one from the Alexandria database"}, "ground_state": {"method": "r²SCAN+rVV10", "program": "dft", "energy_above_hull_meV_per_atom": 18, "magnetic_order": "none"}, "notes_on_the_results": {"notes": ["Every transition is moved up by 0.59 eV, which makes the least direct gap 5.47 eV, as in HSE06. The band gap in HSE06 is 5.41 eV, and without phonons nothing is absorbed between the two.", "The transition across r²SCAN+rVV10's least direct gap, at the zone-boundary point k = (0.5, 0, −1), is allowed: its Kane energy 2|p|²/m is 1.45 eV, as a mean over polarisations. Several states lie at each end, and the Kane energy is summed over those at one end.", "The polarisations' onsets lie close together: their spread, from where one reaches 1 per μm to where all do, is 0.04 eV.", "Up to 12 eV, the mean ε₂, smoothed by 0.1 eV, has 5 peaks, of which the lowest in energy and the most prominent are 4.2 at 5.9 eV, 4.5 at 7.4 eV, 2.6 at 8.3 eV and 3.6 at 9.9 eV.", "Spin–orbit coupling, which is left out, narrows the least direct gap by 0.87 eV, and may move the onsets by as much."]}, "run_times": {"this_property": ["HSE06 single point with band energies (20 atoms, 8 k-points, bands at 7 k-points): 37 s on 16 vCPUs (Intel Xeon).", "r²SCAN+rVV10 single point with independent-particle optics (20 atoms, 36 k-points, 202 bands, k·p interpolation between the k-points): 41 s on 16 vCPUs (Intel Xeon).", "r²SCAN+rVV10 single point with independent-particle optics (20 atoms, 36 k-points, 1 k-point for the optics, 69 empty bands): 23 s on 16 vCPUs (Intel Xeon).", "Together these used 27 vCPU-minutes."]}}